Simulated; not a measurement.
{"formula": "W3CoB4", "space_group": "Pmm2", "property": "relaxed structure and formation energy", "method": {"name": "r²SCAN", "program": "our DFT code", "known_error": "On alloys and other crystals with few anions or none in our tests, it missed measured formation enthalpies by 0.05 eV per atom and volumes by 1.5% on average. Its competing phases and elements may have used any of our builds. Put on one zero, their energies agreed within 0.13 meV per atom in nine of ten, but about one magnetic run in fifty ended in another state."}, "notes": ["A learned potential took the relaxation's first steps, and DFT finished it. No distortion of lower symmetry was looked for, except any that an order of spins or orbitals brings, so the crystal may be unstable against one.", "The values with spin–orbit coupling rest on a further run, with no atom moved. All the others leave it out. In our tests on six compounds, our DFT code and VASP differed by 0.01 eV per atom on average in the coupling's effect on the formation energy.", "The hull is built from a list of measured and predicted phases of these elements, in the same method. Most of those were relaxed by a learned potential and then loosely by DFT, which in a few left the potential's cell as it was.", "In our tests the cohesive energies of 22 transition metals missed by 0.4 eV per atom on average, and a compound carries its elements' errors in proportion.", "The states at the Fermi level are averaged over about 0.1 eV.", "A label such as W1 counts that element's sites, in the structure's order.", "The formation energy is relative to bcc W, ferromagnetic fcc Co (lower in r²SCAN than its usual form) and α-rhombohedral B.", "Our list of phases has no other structure of this formula, so none was compared.", "r²SCAN puts the magnetic metals Cr, Fe and Co too low in energy beside many of their compounds, so one that has been made can seem unstable, most of all where that element is among its competing phases. In our tests, the formation energies of CoSb, Co₂P, Zr₂Co, HfCo₂, FeGe, FeSi and Cr₃Si lay about 0.1 to 0.2 eV per atom above measured ones, but those of Pt's alloys with Cr or Fe (CrPt₃, FePt, FePt₃ and Fe₃Pt) lay about as far below."], "values": {"formation_energy_eV_per_atom": -0.318, "energy_above_hull_meV_per_atom": 85, "cohesive_energy_eV_per_atom": 6.99, "band_gap_eV": 0.0, "states_at_fermi_level_per_eV_per_atom": 0.34, "unenhanced_sommerfeld_coefficient_mJ_per_K2_per_mol_of_atoms": 0.8, "density_g_per_cm3": 13.89, "volume_Å3_per_atom": 9.77, "magnetic_order": "none", "formation_energy_with_spin_orbit_eV_per_atom": -0.301, "band_gap_with_spin_orbit_eV": 0.0, "states_at_fermi_level_with_spin_orbit_per_eV_per_atom": 0.35, "dimensions_of_bonding": 3, "is_polar": true, "nearest_neighbours_Å": {"B–B": 1.82, "Co–B": 2.11, "W–B": 2.22}, "neighbours": {"W1": "7 B (1 at 2.22, 4 at 2.28 and 2 at 2.31 Å), 4 Co at 2.83 Å and 6 W (2 at 2.89, 2 at 3.06 and 2 at 3.12 Å)", "W2": "7 B (4 at 2.32, 2 at 2.35 and 1 at 2.50 Å), 2 Co at 2.67 Å and 8 W (4 at 2.80, 2 at 3.06 and 2 at 3.12 Å)", "W3": "7 B (4 at 2.31, 2 at 2.40 and 1 at 2.52 Å) and 10 W at 2.80 to 3.12 Å", "Co": "7 B (2 at 2.11, 4 at 2.23 and 1 at 2.42 Å) and 6 W (2 at 2.67 and 4 at 2.83 Å)", "B1": "2 B at 1.82 Å (115° apart), 3 W (1 at 2.22 and 2 at 2.35 Å) and 4 Co at 2.23 Å", "B2": "2 B at 1.87 Å (110° apart) and 7 W (6 at 2.31 and 1 at 2.50 Å)", "B3": "2 B at 1.82 Å (115° apart), 2 Co at 2.11 Å and 5 W (4 at 2.32 and 1 at 2.52 Å)", "B4": "2 B at 1.87 Å (110° apart), 6 W (4 at 2.28 and 2 at 2.40 Å) and 1 Co at 2.42 Å"}, "shortest_distances_of_other_pairs_Å": {"Co–Co": 3.06}, "lowest_mixture_of_other_formulas": [{"formula": "W2CoB2", "space_group": "Immm", "share_of_atoms": 0.625, "formation_energy_eV_per_atom": -0.425, "structure_is_from": "the Materials Project"}, {"formula": "WB2", "space_group": "P6_3/mmc", "share_of_atoms": 0.375, "formation_energy_eV_per_atom": -0.367, "structure_is_from": "our own calculations"}], "energy_above_that_mixture_meV_per_atom": 85}, "structure": {"cell": {"a": 3.063, "b": 3.122, "c": 8.176}, "sites": [["W", "1a", 0, 0, 0], ["W", "1b", 0, 0.5, 0.4861], ["W", "1c", 0.5, 0, 0.6996], ["Co", "1d", 0.5, 0.5, 0.2189], ["B", "1a", 0, 0, 0.2717], ["B", "1b", 0, 0.5, 0.7915], ["B", "1c", 0.5, 0, 0.3919], ["B", "1d", 0.5, 0.5, 0.9225]], "relaxed_in": "r²SCAN", "before_relaxation": {"source": "a guess, made by putting other elements into another crystal's structure, and relaxing or resizing it with learned potentials", "space_group": "Pmm2", "cell": {"a": 3.051, "b": 3.126, "c": 8.207}, "sites": [["W", "1a", 0, 0, 0], ["W", "1b", 0, 0.5, 0.4846], ["W", "1c", 0.5, 0, 0.6996], ["Co", "1d", 0.5, 0.5, 0.2165], ["B", "1a", 0, 0, 0.2709], ["B", "1b", 0, 0.5, 0.7903], ["B", "1c", 0.5, 0, 0.391], ["B", "1d", 0.5, 0.5, 0.9193]]}}, "notes_on_the_results": {"notes": ["The relaxed crystal is itself among the listed phases, one built by analogy with a form of W₃MnB₄.", "No lower state came from starting with parallel or opposed spins."]}, "run_times": {"relaxation_and_ground_state": ["The learned potential PET-OMat, first guess at the structure, which DFT may not use (8 atoms): 8 s on 4 vCPUs (Intel Xeon).", "Our DFT code, r²SCAN single point, 11 runs: from 11 s (8 atoms, 480 k-points, light settings) to 60 s (16 atoms, 192 k-points, spin-polarised, light settings) on 4 vCPUs, summing to 3.9 min.", "Our DFT code, r²SCAN single point, 4 runs (16 atoms, spin-polarised, light settings): from 8 s to 15 s (both of those: 240 k-points) on 16 vCPUs, summing to 45 s.", "Our DFT code, r²SCAN relaxation, 2 runs (8 atoms): 12 s (486 k-points, 5 steps) and 14 s (1,170 k-points, 4 steps) on 16 vCPUs (Intel Xeon).", "Our DFT code, r²SCAN single point with band energies (8 atoms, 616 k-points, bands at 478 k-points): 7 s on 16 vCPUs (AMD EPYC).", "Our DFT code, r²SCAN single point with density of states (8 atoms, 324 k-points, 2,592-point k-mesh for the density of states): 7 s on 16 vCPUs (AMD EPYC).", "Our DFT code, r²SCAN+SOC single point with density of states (8 atoms, 324 k-points, 2,592-point k-mesh for the density of states): 37 s on 16 vCPUs (Intel Xeon).", "Together these used 49 vCPU-minutes."]}}